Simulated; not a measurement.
{"step": "Ir(C2H4)2(acac)* → Ir(C2H4)(acac)* + C2H4*", "covered_by": "Al*, 8 in the cell, or 4.4 a nm²", "abbreviations": {"acac": "acetylacetonate, C5H7O2"}, "face": "Ir(211)", "about": "Part of a network of reactions for the thermal atomic layer deposition of Ir on itself. The slab was cut from the crystal at rev-vdW-DF2's lattice (a = 3.859 Å), and is 8.5 Å thick, with its lowest 50% of atoms held. It has (111) terraces three atoms wide, between (100) steps. In rev-vdW-DF2's tests of this slab with Cl, CO and an adatom, a finer k-mesh than the energies' moved an energy of adsorption by up to 0.008 eV (0.4%), a wider cell (where the site was the same) by 0.009 eV (0.5%), and more held layers by 0.02 eV (1.2%), where the percentages are of those energies' mean size.", "method": "Plane-wave PAW DFT in our DFT code. rev-vdW-DF2 made the structures and vibrations, from starts that learned potentials proposed, and r²SCAN+rVV10, optB88-vdW and RPBE are single points on those structures. optB88-vdW is close kin to rev-vdW-DF2, so their agreement shows little. RPBE has no dispersion, so it binds large fragments too weakly, to the slab and to each other. A star marks what is adsorbed. Energies are electronic, with no zero-point energy unless they say so. PET-MAD ran with D3 dispersion. The slab is Ir120, with its lowest 60 atoms held, in a cell of 1.82 nm² by 27.5 Å, with a dipole correction. Its k-mesh is 2×2 shifted for structures and 2×2 shifted for energies, which are extrapolated from a Gaussian smearing of 0.2 eV. Each energy had a search for lower electronic states. rev-vdW-DF2's also tested for a magnet, and the other methods have spin only where it found one. In a bond or a structure the slab's atoms are marked (s) and the layer's (l), and z is from the slab's highest atom under the layer alone. Atoms count as bonded within 1.22 times the sum of their covalent radii plus 0.1 Å, and hollows of different stacking aren't told apart. Wavenumbers are with the slab held still, so by the reduced mass the stretch of a bond to one of its atoms is too low, by up to about half where that atom is much the lighter. The layer is held still too, so the stretch of a heavy atom's bond to one of its light atoms can be several times too low. The layer serves as the surface. Its atoms stay near their places in the lowest arrangement found in which all touch the slab, and none of the slab's moves by over about 1.8 Å. Each energy is taken against that layer alone. Whatever the equation names is added to the whole layer. Whether such a layer would form, or last at a process's temperature, isn't tested here. Each reactant and product is at its lowest found, in a cell of its own with the whole layer.", "the_layer_alone_in_rev-vdW-DF2": {"copies_by_their_bonds": {"Al to 5 Ir": 8}, "contacts_of_bonding_length_between_copies": {"Al–Al": 6}}, "search": "The learned potential PET-MAD began 32 scans, and refined the lowest. DFT tried 3 of its lowest paths, and a lower one may exist. Moves between sites are taken to be faster than the step.", "known_errors": ["Against 15 barriers of small molecules on Ru, Rh, Ir and NiAl, derived from measurements (three are those of functionals that match molecular beams, one of them RPBE), the mean absolute error was 0.41 eV (46% of the mean size) in rev-vdW-DF2, 0.50 (55%) in r²SCAN+rVV10, 0.35 (39%) in optB88-vdW and 0.16 (18%) in RPBE. On average rev-vdW-DF2 put the 7 from the gas 0.56 eV (77%) too low, the 5 splittings on the surface 0.29 eV (31%) too low and the 3 recombinations 0.28 eV (22%) too high. In rev-vdW-DF2, 29 differences between them of over 0.2 eV (0.87 on average) were 58% off, and 86% had the right sign. So rev-vdW-DF2 missed our pass mark (0.2 eV and 25%, with differences under 50% off and 85% right in sign). RPBE met it. Trends between faces are barely tested. No measured case had a halogen, a precursor or a large ligand, or was on Mo or a silicide.", "In all 26 whole reactions that were checked against tabulated enthalpies (of metal halides, carbonyls and RuO₄), all four methods put the way from the gaseous precursor to the film too far uphill, by a mean 1.6 to 1.9 eV a molecule (47% to 57% of the mean size). Their spread doesn't show this error, and how it's shared among the steps is unknown.", "That check is of clean faces. Among spectators only two values were checked, water's binding among O on Ru and CO's barrier to burning among O on Rh (with 0.44 of a layer, against the measured 0.5), and the mean absolute error was 0.18 eV (20% of the mean size) in rev-vdW-DF2, 0.33 (37%) in r²SCAN+rVV10, 0.18 (21%) in optB88-vdW and 0.27 (30%) in RPBE. These are too few for a pass.", "A lower arrangement may exist. A fragment that is no step's reactant has seldom had such a start.", "Of 161 random states and tops on covered faces, a search twice as long from another seed found one lower by over 0.1 eV for 29 (18%), by 1.12 eV at most, and only a higher one for 25. It found one for 1 of the 2 that had none.", "In 14 random cases with no spin in the narrower cells, VASP's r²SCAN+rVV10 gave the saddles' heights over their two ends within 0.008 eV of this program's on average (1.0% of their mean size), and 0.04 eV at worst."], "outcome": "The top is a saddle that was converged on DFT's forces, with a negative curvature along its mode. DFT relaxations from its two sides gave the structures before and after it. Those could stop at 0.05 eV/Å, so either may be a shelf and no true minimum. It's the highest point of a path of several stages, not all of which DFT followed.", "top_above_the_reactants_eV": {"covered": {"rev-vdW-DF2": 0.65, "r²SCAN+rVV10": 0.7, "optB88-vdW": 0.62, "RPBE": 0.66, "range": "0.08 eV, 12% of their mean size (0.08 eV without RPBE)"}}, "top_above_the_free_molecule_eV": {"covered": {"rev-vdW-DF2": -2.95, "r²SCAN+rVV10": -3.56, "optB88-vdW": -2.98, "RPBE": -0.28, "range": "3.28 eV, 134% of their mean size (0.61 eV without RPBE)", "signs": "agree"}, "clean": {"rev-vdW-DF2": -2.98, "r²SCAN+rVV10": -3.59, "optB88-vdW": -2.95, "RPBE": -0.5}}, "rise_of_the_top_from_the_clean_face_eV": {"rev-vdW-DF2": 0.04, "r²SCAN+rVV10": 0.03, "optB88-vdW": -0.03, "RPBE": 0.22, "range": "0.25 eV, of values near zero (0.07 eV without RPBE)", "signs": "too near zero to tell"}, "rates": {"about": "By transition-state theory, at kT/h over the highest in free energy of the top and the two sides, with no tunnelling, diffusion or count of equivalent paths. Where two fragments meet, a constant is per site, and is to be multiplied by both coverages. The adsorbate's atoms vibrate harmonically on a rigid slab, with imaginary modes and those under 50 cm⁻¹ raised to that, which understates the entropy of what is loosely bound. They leave out the layer's own vibrations and the entropy of its arrangements. The products apart have no energy here, so no rise to them is counted.", "°C": [200, 300, 400], "forward": {"rev-vdW-DF2_zero_point_change_to_the_top_eV": -0.06, "rev-vdW-DF2_prefactor_over_the_top_at_300_°C_per_s": "7.4e+13", "log10_rate_constant_per_s": {"rev-vdW-DF2": [7.5, 8.7, 9.5], "r²SCAN+rVV10": [7.0, 8.2, 9.2], "optB88-vdW": [7.8, 9.0, 9.8], "RPBE": [7.3, 8.5, 9.4], "range": [0.8, 0.8, 0.6], "range_without_RPBE": [0.8, 0.8, 0.6]}}, "from_the_gas": {"about": "Of an ideal gas that is trapped at every collision, and then either leaves or takes this step, on 15 sites a nm².", "collisions_per_site_and_s_at_10_Pa": [4300.0, 3900.0, 3600.0], "log10_chance_per_collision": {"rev-vdW-DF2": [0.0, 0.0, 0.0], "r²SCAN+rVV10": [0.0, 0.0, 0.0], "optB88-vdW": [0.0, 0.0, 0.0], "RPBE": [-3.8, -4.3, -4.6], "range": [3.8, 4.3, 4.6], "range_without_RPBE": [0.0, 0.0, 0.0]}}}, "in_rev-vdW-DF2": {"apart": {"Ir(C2H4)2(acac)*": "Ir to 1 Al and 1 Ir; C to 1 Al; C to 1 Ir (×2); O to 1 Al; C to 1 Al and 1 Ir; O to 2 Al"}, "along_the_path": {"before": {"eV_against_the_top_on_the_structures_mesh": -0.64, "parting_Ir1–C11_Å": 2.19, "bonded": "Ir to 1 Al and 1 Ir; C to 1 Al; C to 1 Ir (×2); O to 1 Al; C to 1 Al and 1 Ir; O to 2 Al"}, "top": {"eV_against_the_top_on_the_structures_mesh": 0.0, "parting_Ir1–C11_Å": 2.96, "bonded": "Ir to 1 Al and 1 Ir; C to 1 Al; C to 1 Ir (×2); O to 1 Al; C to 1 Al and 1 Ir; O to 2 Al"}, "after": {"eV_against_the_top_on_the_structures_mesh": -1.68, "parting_Ir1–C11_Å": 4.96, "bonded": "Ir to 2 Al and 5 Ir; C to 1 Al; C to 1 Ir (×2); O to 1 Al; C to 1 Al and 1 Ir; O to 2 Al"}}, "at_the_top": {"bonds_to_the_slab_Å": {"Ir1–Al(l)": [2.39], "Ir1–Ir(s)": [2.67], "C2–Al(l)": [2.3], "C18–Ir(s)": [2.1], "O19–Al(l)": [1.86], "C20–Ir(s)": [2.19], "C22–Ir(s)": [2.19], "C22–Al(l)": [2.47], "O27–Al(l)": [1.88, 2.0]}, "own_bonds_Å": {"Ir1–C2": 2.14, "Ir1–C5": 2.09, "C2–C5": 1.44, "C8–C11": 1.34, "C14–C18": 1.52, "Ir1–O19": 2.3, "C18–O19": 1.44, "C18–C20": 1.48, "C20–C22": 1.43, "C22–C23": 1.51, "C22–O27": 1.45}, "bader_charge_e": -2.12, "bader_charges_e": {"Ir1": -0.08, "C2": -0.28, "C5": -0.07, "C8": -0.05, "C11": -0.07, "C14": 0.03, "C18": 0.37, "O19": -1.2, "C20": -0.08, "C22": 0.29, "C23": 0.04, "O27": -1.35}, "work_function_eV": {"the_layer_alone": 4.86, "with_it": 4.21}, "wavenumbers_cm-1": "99i 43 59 86 103 110 121 127 128 144 159 182 205 208 219 225 240 256 308 315 322 341 396 429 438 457 503 514 536 574 675 741 748 755 813 814 862 877 915 938 949 980 996 1008 1008 1018 1032 1060 1111 1138 1175 1180 1198 1245 1322 1338 1351 1393 1401 1409 1419 1425 1429 1432 1446 1595 2800 2906 2918 2990 3002 3003 3008 3029 3040 3047 3055 3077 3092 3094 3136", "structure_Å": "Ir1 0.00 0.00 1.51; C2 0.00 1.71 2.80; H3 -0.51 2.68 2.62; H4 1.00 1.87 3.22; C5 -0.86 0.66 3.30; H6 -1.94 0.85 3.24; H7 -0.57 0.07 4.17; C8 1.93 -0.67 3.80; H9 1.67 -1.72 3.96; H10 1.57 0.04 4.55; C11 2.67 -0.28 2.76; H12 2.97 0.77 2.60; H13 3.10 -1.00 2.05; C14 -2.37 -2.08 2.99; H15 -3.33 -2.62 2.92; H16 -1.99 -2.17 4.03; H17 -2.56 -1.03 2.76; C18 -1.38 -2.71 2.03; O19 -0.04 -2.21 2.14; C20 -1.44 -4.18 2.07; H21 -2.38 -4.59 2.46; C22 -0.34 -5.09 2.14; C23 -0.45 -6.25 3.09; H24 0.27 -7.05 2.88; H25 -1.46 -6.68 3.05; H26 -0.26 -5.87 4.12; O27 1.03 -4.63 2.00; Ir(s) -2.16 0.36 -0.02; Al(l) -0.25 2.18 0.57; Ir(s) -1.72 -2.30 0.00; Al(l) 0.98 -3.02 0.82; Ir(s) -1.08 -5.01 0.07; Al(l) 1.47 -5.81 0.61"}}, "notes": ["On the clean face, the reactants are still whole on both sides of the saddle, so it only changes how they're bound.", "The two faces' tops are bound in unlike ways, so their difference includes a change of path."], "doubts": ["Some of these results are doubtful; see the notes after them."], "notes_on_the_results": {"doubts": ["In rev-vdW-DF2 3 of 5 starts of Ir(C2H4)2(acac)* didn't stay as they were. The lowest of those became Ir(C2H4)2* + acac*, 1.91 eV below the given state, which may be short-lived."]}, "run_times": ["a search for a fragment's layers with the learned potential PET-MAD (160 atoms): 3,839 s on 16 vCPUs (AMD EPYC).", "anneals by molecular dynamics, and relaxations with a learned potential, and not DFT (128 atoms): 118 s on one shared H100.", "relaxations with a learned potential, and not DFT (128 atoms): 1 s on one shared H100.", "rev-vdW-DF2 relaxation of a slab in our DFT code, 4 runs (128 atoms): 188 to 213 s each on 16 vCPUs (AMD EPYC).", "rev-vdW-DF2 single point on a slab in our DFT code, with a search for lower electronic states, 4 runs (128 to 155 atoms): 131 to 785 s each on 16 vCPUs (AMD EPYC, Intel Xeon).", "a search for a fragment's poses with the learned potential PET-MAD (155 atoms): 3,335 s on 16 vCPUs (Intel Xeon).", "a search for a step's saddles with the learned potential PET-MAD (155 atoms): 3,958 s on 16 vCPUs (Intel Xeon).", "rev-vdW-DF2 search for a saddle and its ends in our DFT code, with the learned potential PET-MAD choosing the steps, 2 runs (155 atoms): 3,232 to 9,538 s each on 16 vCPUs (Intel Xeon).", "r²SCAN+rVV10 single point on a slab in our DFT code, with a search for lower electronic states, 2 runs (128 to 155 atoms): 359 to 391 s each on 16 vCPUs (AMD EPYC, Intel Xeon).", "optB88-vdW single point on a slab in our DFT code, with a search for lower electronic states, 2 runs (128 to 155 atoms): 69 to 191 s each on 16 vCPUs (AMD EPYC, Intel Xeon).", "RPBE single point on a slab in our DFT code, with a search for lower electronic states, 2 runs (128 to 155 atoms): 69 to 167 s each on 16 vCPUs (AMD EPYC, Intel Xeon).", "rev-vdW-DF2 force constants of an adsorbate by finite differences in our DFT code, 5 runs (155 atoms): 1,370 to 3,049 s each on 16 vCPUs (AMD EPYC, Intel Xeon)."]}